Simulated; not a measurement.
{"formula": "BiTaO4", "space_group": "Pnc2", "property": "Pockels effect", "method": {"name": "r²SCAN perturbation theory for χ⁽²⁾, the Raman tensors, the Born charges and the vibrations at Γ, in a clamped cell at 0 K and at low optical frequency", "program": "The DFT code, with our own scripts for combining those by Veithen, Gonze and Ghosez's formula", "known_error": "In our tests on ten bulk crystals with gaps over 1.5 eV in r²SCAN, a main entry was typically 16% from the measured one and 0.6 to 1.3 times it, but three or four times off against films of AlN and GaN, and other entries were rougher."}, "notes": ["r is in Voigt's notation, with x, y and z along a, b and c. Symmetry gives the entries that aren't listed, and all change sign in the inverted crystal.", "Each largest value is over all polarisations of the light and directions of the field. The field's sense, which isn't given, is the one that makes r positive, and its parts' signs follow that.", "A field E changes the refractive index n by −n³rE/2.", "A direction in square brackets is a lattice vector's.", "Where a cation has a lone pair, as Pb, Bi and Sn can, r²SCAN can greatly overstate the polar distortion, as it did in PbTiO₃ and Sn₂P₂S₆.", "The tests that give the known error had no compound of Bi.", "The values leave out spin–orbit coupling.", "The remaining notes are on the crystal's structure and ground state.", "With spin–orbit coupling a gap in r²SCAN is usually too narrow, so it needn't be nearer the real one than the gap without."], "caution": "The crystal's structure or ground state is in some doubt; see the notes after the results.", "structure": {"cell": {"a": 5.431, "b": 5.301, "c": 5.718}, "sites": [["Bi", "2a", 0, 0, 0], ["Ta", "2b", 0.5, 0, 0.3983], ["O", "4c", 0.2023, 0.1644, 0.3031], ["O", "4c", 0.3573, 0.742, 0.1037]], "relaxed_in": "r²SCAN", "starting_structure": "a calculated one from the Alexandria database"}, "values": {"largest_r_pm_per_V": 11.7, "largest_n3r_pm_per_V": 148, "largest_n3r_over_the_permittivity_along_the_field_pm_per_V": 5.04, "of_the_largest_r": {"light_polarised": "along [101]", "field": "at θ = 60° from z and φ = 0° from x", "electrons_part_pm_per_V": 0.71, "ions_part_pm_per_V": 11.0, "clamped_permittivity_along_the_field": 56.7, "vibrations_that_give_most": [{"frequency_cm-1": 63, "part_pm_per_V": 2.68, "kinetic_energy": "69% on Bi, 20% on Ta and 12% on O"}, {"frequency_cm-1": 123, "part_pm_per_V": 2.16, "kinetic_energy": "68% on O and 22% on Bi"}, {"frequency_cm-1": 161, "part_pm_per_V": 1.66, "kinetic_energy": "41% on Bi, 39% on O and 20% on Ta"}]}, "of_the_largest_n3r_over_the_permittivity": {"light_polarised": "at θ = 51° from z and φ = 0° from x", "field": "at θ = 12° from z and φ = 0° from x", "refractive_index": 2.349, "r_pm_per_V": 7.54, "electrons_part_pm_per_V": 0.52, "ions_part_pm_per_V": 7.02, "clamped_permittivity_along_the_field": 19.4, "vibrations_that_give_most": [{"frequency_cm-1": 372, "part_pm_per_V": 1.53, "kinetic_energy": "96% on O"}, {"frequency_cm-1": 276, "part_pm_per_V": 1.46, "kinetic_energy": "89% on O and 11% on Ta"}]}, "r_pm_per_V": {"r51": 10.2, "r33": 6.59, "r23": 5.09, "r13": 4.86, "r42": 3.82}, "electrons_parts_pm_per_V": {"r51": 0.6, "r33": 0.29, "r23": 0.16, "r13": 0.48, "r42": 0.18}, "ions_parts_pm_per_V": {"r51": 9.57, "r33": 6.29, "r23": 4.93, "r13": 4.38, "r42": 3.64}, "refractive_indices_for_light_polarised": {"along a": 2.464, "along b": 2.35, "along c": 2.202}}, "ground_state": {"method": "r²SCAN", "program": "dft", "energy_above_hull_meV_per_atom": 61, "magnetic_order": "none"}, "notes_on_the_results": {"notes": ["The electrons' response keeps r²SCAN's own gap, which is about 3.9 eV on its k-mesh, though a mesh can miss the band edges. The cell is clamped, as above its acoustic resonances, so the part that a piezoelectric strain adds is left out.", "The product n³r is largest for about the same light and field as r.", "The remaining notes are on the crystal's structure and ground state.", "The crystal lies 61 meV per atom above another structure of this formula, a measured one (COD 1532721) in space group Pnna.", "Without spin–orbit coupling, a wide gap in r²SCAN of an oxide of Bi is typically within about 10% of the measured edge of absorption."]}, "run_times": {"this_property": ["r²SCAN DFPT Raman tensors and χ⁽²⁾ with their ground state (12 atoms, 3×3×3 k-mesh, 4×4×4 k-mesh for the density and further k-points of its own for the field's response): 82 s on 16 vCPUs (Intel Xeon).", "r²SCAN DFPT Γ-point phonons, permittivity and Born charges with their ground state (12 atoms, 54 k-points, further k-points of its own for the field's response): 21 s on 16 vCPUs (AMD EPYC).", "Together these used 27 vCPU-minutes."]}}